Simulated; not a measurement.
{"formula": "CuCd2InS4", "space_group": "I-42m", "property": "Raman spectrum", "method": {"name": "harmonic modes at Γ, from force constants, Born charges and Raman tensors by perturbation theory in r²SCAN, with Placzek's formula for a powder's areas at 532 nm and 300 K, off resonance", "program": "The DFT code, with our own scripts for the modes, their symmetries and their areas", "known_error": "In our tests on 40 insulators, half of 110 measured Raman lines were met within 1.4%, and nine in ten within 7%."}, "notes": ["Strongest means of largest area. Widths aren't calculated, and a narrow line may stand taller.", "Only a few kinds of bond are examined in naming a mode's motion, so it may also stretch others.", "The remaining notes are on the crystal's structure and ground state.", "r²SCAN puts Cu's and Ag's filled d levels too high, so such a compound's gap is typically 0.6 to 1.1 eV too narrow, and can close."], "caution": "Some of these results are doubtful; see the notes after them.", "structure": {"cell": {"a": 5.68, "c": 11.516}, "sites": [["Cu", "2a", 0, 0, 0], ["Cd", "4d", 0, 0.5, 0.25], ["In", "2b", 0, 0, 0.5], ["S", "8i", 0.2372, 0.2372, 0.1152]], "relaxed_in": "r²SCAN", "starting_structure": "a calculated one, made by putting other elements into a structure from the Materials Project or the Crystallography Open Database and relaxing it with the learned potential PET-OMat"}, "values": {"lines_allowed_by_symmetry": 14, "strongest_line_cm-1": null, "strongest_line_percent_of_area": null, "strongest_line_efficiency_1e-9_per_cm_per_sr": null, "total_efficiency_1e-9_per_cm_per_sr": null, "lines": [{"frequency_cm-1": 62, "symmetry": "E", "area_percent_of_strongest": null, "kinetic_energy_and_motion": "Cd 43%, Cu 29%, In 16%"}, {"frequency_cm-1": 68, "symmetry": "B1", "area_percent_of_strongest": null, "kinetic_energy_and_motion": "Cd 90%"}, {"frequency_cm-1": 79, "symmetry": "E", "area_percent_of_strongest": null, "kinetic_energy_and_motion": "Cd 58%, In 22%"}, {"frequency_cm-1": 80, "symmetry": "B2", "area_percent_of_strongest": null, "kinetic_energy_and_motion": "Cu 55%, In 36%"}, {"frequency_cm-1": 135, "symmetry": "E", "area_percent_of_strongest": null, "kinetic_energy_and_motion": "Cu 45%, Cd 34%, In 19%"}, {"frequency_cm-1": 149, "symmetry": "B2", "area_percent_of_strongest": null, "kinetic_energy_and_motion": "Cd 40%, In 30%, Cu 27%"}, {"frequency_cm-1": 231, "symmetry": "B2", "area_percent_of_strongest": null, "kinetic_energy_and_motion": "S 76%, Cd 17%; stretches Cu–S"}, {"frequency_cm-1": 238, "symmetry": "E", "area_percent_of_strongest": null, "kinetic_energy_and_motion": "S 77%"}, {"frequency_cm-1": 271, "symmetry": "E", "area_percent_of_strongest": null, "kinetic_energy_and_motion": "S 88%; stretches Cu–S"}, {"frequency_cm-1": 276, "symmetry": "A1", "area_percent_of_strongest": null, "kinetic_energy_and_motion": "S 100%; stretches Cu–S"}, {"frequency_cm-1": 298, "symmetry": "E", "area_percent_of_strongest": null, "kinetic_energy_and_motion": "S 85%"}, {"frequency_cm-1": 301, "symmetry": "B2", "area_percent_of_strongest": null, "kinetic_energy_and_motion": "S 88%"}, {"frequency_cm-1": 304, "symmetry": "B1", "area_percent_of_strongest": null, "kinetic_energy_and_motion": "S 90%"}, {"frequency_cm-1": 306, "symmetry": "A1", "area_percent_of_strongest": null, "kinetic_energy_and_motion": "S 100%"}], "optical_modes_by_where_symmetry_allows_them": {"Raman": "2A1 + 2B1", "Raman and infrared": "4B2 + 6E", "neither Raman nor infrared": "A2"}, "mean_electronic_permittivity": 7.19}, "ground_state": {"method": "r²SCAN", "program": "dft", "energy_above_hull_meV_per_atom": 11, "magnetic_order": "none"}, "notes_on_the_results": {"notes": ["In r²SCAN the least direct gap is only 0.60 eV, under our limit of 0.7 eV, below which a response of third order depends strongly on the gap, and may not be converged. So the lines' areas are unsettled, and nothing that rests on them counts as a value.", "By the unsettled areas, the line of largest area, at 276 cm⁻¹ and of symmetry A1, has an efficiency of 12137 × 10⁻⁹ per cm and steradian, and 57% of the area of all the transverse lines. Together, they have 21294 × 10⁻⁹ per cm and steradian.", "In the vibration at 276 cm⁻¹, with the largest move of an atom taken as 0.1 Å, the first-order changes of length include +0.10 Å for Cu–S (2.32 Å long), −0.05 Å for In–S (2.49 Å long) and −0.03 Å for Cd–S (2.54 Å long).", "With a least direct gap of only 0.60 eV in r²SCAN, the Raman strengths are rough, and in our test a gap of 1.2 eV gave ZnO the wrong strongest line. They grow fast as a gap narrows, so any error in the gap shows in them, and a laser of 2.33 eV that is near the real gap, or above it, gives other strengths, by resonance.", "Polar modes are given at their transverse frequencies, with only the Raman area that is scattered within about 15 cm⁻¹ of those. Their longitudinal and oblique waves scatter at other frequencies, up to 322 cm⁻¹, and are left out of the lines, the total and the shares.", "A separate calculation of its harmonic spectrum, by frozen waves, found no imaginary mode at its own wavevectors."]}, "run_times": {"this_property": ["r²SCAN DFPT Γ-point phonons, permittivity and Born charges with their ground state (8 atoms, 200 k-points, further k-points of its own for the field's response): 48 s on 16 vCPUs (AMD EPYC).", "r²SCAN DFPT Raman tensors and χ⁽²⁾ with their ground state (8 atoms, 4×4×4 k-mesh, 8×8×8 k-mesh for the density and further k-points of its own for the field's response): 3.0 min on 16 vCPUs (AMD EPYC).", "Together these used 61 vCPU-minutes."]}}